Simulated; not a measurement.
{"formula": "Ba2CoO4", "space_group": "Pnma", "property": "shifts of the vibrations at Γ with pressure", "method": {"name": "harmonic modes at Γ, from force constants by displacements in r²SCAN+U, in cells with 2% less and more volume, with the shape and atoms relaxed, in the same magnetic order", "program": "The DFT code, with our own scripts for the modes and their slopes", "known_error": "We haven't tested a magnet's slopes against measurement, but in 14 insulators without moments, half of 62 measured slopes, all under 10 cm⁻¹ per GPa, were met within 0.4."}, "notes": ["A Grüneisen parameter is −d ln ν/d ln V, and a slope is that times the frequency over the bulk modulus, both at zero pressure and 0 K.", "Under 50 cm⁻¹ neither a Grüneisen parameter nor a slope counts as a value, since a small error in the forces can change them much.", "In our tests, two codes' Grüneisen parameters differed by up to 0.15 for lines above 170 cm⁻¹, and mostly by up to 0.4 for those from 90 to 150, and none under 90 was compared. For a line near 90 cm⁻¹ that pressure softens fast, they were −5.9 and −4.4.", "Polar modes are taken at their transverse frequencies.", "The magnetic order lowers the symmetry, and so splits some lines. Their means are given.", "Wavevectors q are in the reciprocal axes of the conventional cell.", "The remaining notes are on the crystal's structure and ground state.", "In our tests on oxides, the gap in r²SCAN with a U missed measured ones by 0.5 eV on average, and was about as often too wide as too narrow.", "r²SCAN+U can choose the wrong magnetic order, or give one to a crystal that really has none."], "caution": "Some of these results are doubtful; see the notes after them.", "structure": {"cell": {"a": 7.633, "b": 5.878, "c": 10.494}, "sites": [["Ba", "4c", 0.0111, 0.25, 0.1905], ["Ba", "4c", 0.3514, 0.25, 0.9223], ["Co", "4c", 0.2761, 0.25, 0.5775], ["O", "4c", 0.0089, 0.25, 0.9162], ["O", "4c", 0.1912, 0.25, 0.4166], ["O", "8d", 0.1838, 0.0015, 0.6483]], "relaxed_in": "r²SCAN+U (U = 2.3 eV on Co)", "starting_structure": "a calculated one from the Materials Project"}, "values": {"highest_mode_slope_cm-1_per_GPa": 7.7, "highest_mode_gruneisen_parameter": 0.69, "least_gruneisen_parameter_of_modes_from_50_cm-1": -0.07, "modes": [{"frequency_cm-1": 31, "symmetry": "Au", "allowed_in": "neither Raman nor infrared", "gruneisen_parameter": null, "slope_cm-1_per_GPa": null, "kinetic_energy_and_motion": "Ba 62%, O 31%"}, {"frequency_cm-1": 46, "symmetry": "B3g", "allowed_in": "Raman", "gruneisen_parameter": null, "slope_cm-1_per_GPa": null, "kinetic_energy_and_motion": "O 86%; turns CoO₄ groups"}, {"frequency_cm-1": 50, "symmetry": "B1u", "allowed_in": "infrared", "gruneisen_parameter": null, "slope_cm-1_per_GPa": null, "kinetic_energy_and_motion": "Ba 72%"}, {"frequency_cm-1": 52, "symmetry": "Ag", "allowed_in": "Raman", "gruneisen_parameter": 1.4, "slope_cm-1_per_GPa": 1.1, "kinetic_energy_and_motion": "Ba 72%, O 23%"}, {"frequency_cm-1": 58, "symmetry": "B1g", "allowed_in": "Raman", "gruneisen_parameter": 4.0, "slope_cm-1_per_GPa": 3.5, "kinetic_energy_and_motion": "Ba 89%"}, {"frequency_cm-1": 60, "symmetry": "B2g", "allowed_in": "Raman", "gruneisen_parameter": 2.4, "slope_cm-1_per_GPa": 2.2, "kinetic_energy_and_motion": "Ba 91%"}, {"frequency_cm-1": 61, "symmetry": "B3u", "allowed_in": "infrared", "gruneisen_parameter": 1.7, "slope_cm-1_per_GPa": 1.6, "kinetic_energy_and_motion": "Ba 95%"}, {"frequency_cm-1": 64, "symmetry": "B3g", "allowed_in": "Raman", "gruneisen_parameter": 2.5, "slope_cm-1_per_GPa": 2.5, "kinetic_energy_and_motion": "Ba 73%, O 26%"}, {"frequency_cm-1": 65, "symmetry": "Au", "allowed_in": "neither Raman nor infrared", "gruneisen_parameter": 2.9, "slope_cm-1_per_GPa": 2.9, "kinetic_energy_and_motion": "Ba 77%, O 22%"}, {"frequency_cm-1": 70, "symmetry": "B2u", "allowed_in": "infrared", "gruneisen_parameter": 5.0, "slope_cm-1_per_GPa": 5.4, "kinetic_energy_and_motion": "O 54%, Ba 46%"}, {"frequency_cm-1": 74, "symmetry": "B1g", "allowed_in": "Raman", "gruneisen_parameter": 2.0, "slope_cm-1_per_GPa": 2.3, "kinetic_energy_and_motion": "Ba 61%, O 27%"}, {"frequency_cm-1": 85, "symmetry": "Ag", "allowed_in": "Raman", "gruneisen_parameter": 0.8, "slope_cm-1_per_GPa": 1.0, "kinetic_energy_and_motion": "Ba 88%"}, {"frequency_cm-1": 88, "symmetry": "B3g", "allowed_in": "Raman", "gruneisen_parameter": 1.8, "slope_cm-1_per_GPa": 2.5, "kinetic_energy_and_motion": "Ba 95%"}, {"frequency_cm-1": 88, "symmetry": "Ag", "allowed_in": "Raman", "gruneisen_parameter": 1.9, "slope_cm-1_per_GPa": 2.5, "kinetic_energy_and_motion": "Ba 97%"}, {"frequency_cm-1": 89, "symmetry": "B2u", "allowed_in": "infrared", "gruneisen_parameter": 2.2, "slope_cm-1_per_GPa": 3.0, "kinetic_energy_and_motion": "Ba 45%, O 42%"}, {"frequency_cm-1": 91, "symmetry": "B2g", "allowed_in": "Raman", "gruneisen_parameter": 0.9, "slope_cm-1_per_GPa": 1.3, "kinetic_energy_and_motion": "Ba 91%"}, {"frequency_cm-1": 92, "symmetry": "B1u", "allowed_in": "infrared", "gruneisen_parameter": 0.1, "slope_cm-1_per_GPa": 0.2, "kinetic_energy_and_motion": "Ba 76%"}, {"frequency_cm-1": 97, "symmetry": "Au", "allowed_in": "neither Raman nor infrared", "gruneisen_parameter": 2.6, "slope_cm-1_per_GPa": 3.9, "kinetic_energy_and_motion": "O 46%, Ba 37%, Co 17%"}, {"frequency_cm-1": 101, "symmetry": "Ag", "allowed_in": "Raman", "gruneisen_parameter": 0.8, "slope_cm-1_per_GPa": 1.2, "kinetic_energy_and_motion": "Ba 78%"}, {"frequency_cm-1": 108, "symmetry": "B3u", "allowed_in": "infrared", "gruneisen_parameter": 1.7, "slope_cm-1_per_GPa": 2.8, "kinetic_energy_and_motion": "Ba 92%"}, {"frequency_cm-1": 110, "symmetry": "B2u", "allowed_in": "infrared", "gruneisen_parameter": 1.6, "slope_cm-1_per_GPa": 2.6, "kinetic_energy_and_motion": "O 78%, Ba 20%; turns CoO₄ groups"}, {"frequency_cm-1": 111, "symmetry": "B3u", "allowed_in": "infrared", "gruneisen_parameter": 2.0, "slope_cm-1_per_GPa": 3.4, "kinetic_energy_and_motion": "Ba 97%"}, {"frequency_cm-1": 118, "symmetry": "B1g", "allowed_in": "Raman", "gruneisen_parameter": 1.3, "slope_cm-1_per_GPa": 2.4, "kinetic_energy_and_motion": "O 81%, Ba 18%; turns CoO₄ groups"}, {"frequency_cm-1": 119, "symmetry": "B2g", "allowed_in": "Raman", "gruneisen_parameter": 0.8, "slope_cm-1_per_GPa": 1.4, "kinetic_energy_and_motion": "Ba 84%"}, {"frequency_cm-1": 128, "symmetry": "B3g", "allowed_in": "Raman", "gruneisen_parameter": 1.6, "slope_cm-1_per_GPa": 3.2, "kinetic_energy_and_motion": "O 58%, Co 37%; shifts CoO₄ groups"}, {"frequency_cm-1": 130, "symmetry": "B1g", "allowed_in": "Raman", "gruneisen_parameter": 2.4, "slope_cm-1_per_GPa": 4.8, "kinetic_energy_and_motion": "O 48%, Co 30%, Ba 22%; shifts CoO₄ groups"}, {"frequency_cm-1": 131, "symmetry": "Au", "allowed_in": "neither Raman nor infrared", "gruneisen_parameter": 1.6, "slope_cm-1_per_GPa": 3.2, "kinetic_energy_and_motion": "O 71%, Ba 20%; turns CoO₄ groups"}, {"frequency_cm-1": 135, "symmetry": "B2g", "allowed_in": "Raman", "gruneisen_parameter": 1.4, "slope_cm-1_per_GPa": 2.9, "kinetic_energy_and_motion": "Ba 69%, O 19%"}, {"frequency_cm-1": 136, "symmetry": "Ag", "allowed_in": "Raman", "gruneisen_parameter": 1.6, "slope_cm-1_per_GPa": 3.2, "kinetic_energy_and_motion": "O 46%, Ba 37%, Co 17%"}, {"frequency_cm-1": 140, "symmetry": "B1u", "allowed_in": "infrared", "gruneisen_parameter": 1.9, "slope_cm-1_per_GPa": 4.2, "kinetic_energy_and_motion": "Ba 48%, O 37%, Co 15%"}, {"frequency_cm-1": 147, "symmetry": "B1u", "allowed_in": "infrared", "gruneisen_parameter": 2.6, "slope_cm-1_per_GPa": 5.9, "kinetic_energy_and_motion": "O 55%, Ba 36%"}, {"frequency_cm-1": 148, "symmetry": "B1u", "allowed_in": "infrared", "gruneisen_parameter": 1.4, "slope_cm-1_per_GPa": 3.1, "kinetic_energy_and_motion": "Ba 80%, O 16%"}, {"frequency_cm-1": 152, "symmetry": "B2u", "allowed_in": "infrared", "gruneisen_parameter": 1.9, "slope_cm-1_per_GPa": 4.5, "kinetic_energy_and_motion": "O 74%, Ba 18%; turns CoO₄ groups"}, {"frequency_cm-1": 153, "symmetry": "B2g", "allowed_in": "Raman", "gruneisen_parameter": 1.2, "slope_cm-1_per_GPa": 2.8, "kinetic_energy_and_motion": "O 71%, Ba 20%; turns CoO₄ groups"}, {"frequency_cm-1": 155, "symmetry": "B3g", "allowed_in": "Raman", "gruneisen_parameter": 1.5, "slope_cm-1_per_GPa": 3.6, "kinetic_energy_and_motion": "O 80%; turns CoO₄ groups"}, {"frequency_cm-1": 155, "symmetry": "Ag", "allowed_in": "Raman", "gruneisen_parameter": 2.0, "slope_cm-1_per_GPa": 4.7, "kinetic_energy_and_motion": "O 56%, Co 34%; shifts CoO₄ groups"}, {"frequency_cm-1": 157, "symmetry": "B3u", "allowed_in": "infrared", "gruneisen_parameter": 2.0, "slope_cm-1_per_GPa": 5.0, "kinetic_energy_and_motion": "O 62%, Ba 21%, Co 16%"}, {"frequency_cm-1": 162, "symmetry": "Au", "allowed_in": "neither Raman nor infrared", "gruneisen_parameter": 1.0, "slope_cm-1_per_GPa": 2.5, "kinetic_energy_and_motion": "O 91%; turns CoO₄ groups"}, {"frequency_cm-1": 163, "symmetry": "B2g", "allowed_in": "Raman", "gruneisen_parameter": 1.8, "slope_cm-1_per_GPa": 4.5, "kinetic_energy_and_motion": "Ba 34%, Co 33%, O 32%; shifts CoO₄ groups"}, {"frequency_cm-1": 172, "symmetry": "B3u", "allowed_in": "infrared", "gruneisen_parameter": 1.49, "slope_cm-1_per_GPa": 3.9, "kinetic_energy_and_motion": "O 52%, Co 35%; shifts CoO₄ groups"}, {"frequency_cm-1": 172, "symmetry": "B1g", "allowed_in": "Raman", "gruneisen_parameter": 1.12, "slope_cm-1_per_GPa": 3.0, "kinetic_energy_and_motion": "O 91%; turns CoO₄ groups"}, {"frequency_cm-1": 184, "symmetry": "Ag", "allowed_in": "Raman", "gruneisen_parameter": 1.71, "slope_cm-1_per_GPa": 4.8, "kinetic_energy_and_motion": "O 52%, Co 33%, Ba 15%; shifts CoO₄ groups"}, {"frequency_cm-1": 187, "symmetry": "B1u", "allowed_in": "infrared", "gruneisen_parameter": 1.36, "slope_cm-1_per_GPa": 3.9, "kinetic_energy_and_motion": "O 56%, Co 26%, Ba 18%"}, {"frequency_cm-1": 190, "symmetry": "B3u", "allowed_in": "infrared", "gruneisen_parameter": 0.81, "slope_cm-1_per_GPa": 2.4, "kinetic_energy_and_motion": "O 48%, Co 44%"}, {"frequency_cm-1": 200, "symmetry": "B2g", "allowed_in": "Raman", "gruneisen_parameter": 1.27, "slope_cm-1_per_GPa": 3.9, "kinetic_energy_and_motion": "O 49%, Co 45%; shifts CoO₄ groups"}, {"frequency_cm-1": 251, "symmetry": "Au", "allowed_in": "neither Raman nor infrared", "gruneisen_parameter": 0.73, "slope_cm-1_per_GPa": 2.8, "kinetic_energy_and_motion": "O 99%; bends CoO₄ groups"}, {"frequency_cm-1": 254, "symmetry": "B2u", "allowed_in": "infrared", "gruneisen_parameter": 0.65, "slope_cm-1_per_GPa": 2.5, "kinetic_energy_and_motion": "O 94%; bends CoO₄ groups"}, {"frequency_cm-1": 260, "symmetry": "Ag", "allowed_in": "Raman", "gruneisen_parameter": 0.57, "slope_cm-1_per_GPa": 2.3, "kinetic_energy_and_motion": "O 89%; bends CoO₄ groups"}, {"frequency_cm-1": 271, "symmetry": "B1g", "allowed_in": "Raman", "gruneisen_parameter": 0.56, "slope_cm-1_per_GPa": 2.3, "kinetic_energy_and_motion": "O 100%; bends CoO₄ groups"}, {"frequency_cm-1": 278, "symmetry": "B3g", "allowed_in": "Raman", "gruneisen_parameter": 0.5, "slope_cm-1_per_GPa": 2.2, "kinetic_energy_and_motion": "O 98%; bends CoO₄ groups"}, {"frequency_cm-1": 279, "symmetry": "B2g", "allowed_in": "Raman", "gruneisen_parameter": 0.53, "slope_cm-1_per_GPa": 2.3, "kinetic_energy_and_motion": "O 90%; bends CoO₄ groups"}, {"frequency_cm-1": 289, "symmetry": "Au", "allowed_in": "neither Raman nor infrared", "gruneisen_parameter": 0.18, "slope_cm-1_per_GPa": 0.8, "kinetic_energy_and_motion": "O 64%, Co 36%; bends CoO₄ groups"}, {"frequency_cm-1": 291, "symmetry": "B1u", "allowed_in": "infrared", "gruneisen_parameter": -0.07, "slope_cm-1_per_GPa": -0.3, "kinetic_energy_and_motion": "O 65%, Co 35%; bends CoO₄ groups"}, {"frequency_cm-1": 292, "symmetry": "B3u", "allowed_in": "infrared", "gruneisen_parameter": 0.6, "slope_cm-1_per_GPa": 2.7, "kinetic_energy_and_motion": "O 99%; bends CoO₄ groups"}, {"frequency_cm-1": 296, "symmetry": "B2u", "allowed_in": "infrared", "gruneisen_parameter": 0.25, "slope_cm-1_per_GPa": 1.1, "kinetic_energy_and_motion": "O 67%, Co 32%; bends CoO₄ groups"}, {"frequency_cm-1": 304, "symmetry": "B3u", "allowed_in": "infrared", "gruneisen_parameter": 0.17, "slope_cm-1_per_GPa": 0.8, "kinetic_energy_and_motion": "O 76%, Co 23%; bends CoO₄ groups"}, {"frequency_cm-1": 307, "symmetry": "B1g", "allowed_in": "Raman", "gruneisen_parameter": 0.1, "slope_cm-1_per_GPa": 0.5, "kinetic_energy_and_motion": "O 69%, Co 28%; bends CoO₄ groups"}, {"frequency_cm-1": 309, "symmetry": "Ag", "allowed_in": "Raman", "gruneisen_parameter": 0.19, "slope_cm-1_per_GPa": 0.9, "kinetic_energy_and_motion": "O 79%, Co 20%; bends CoO₄ groups"}, {"frequency_cm-1": 313, "symmetry": "B3g", "allowed_in": "Raman", "gruneisen_parameter": 0.16, "slope_cm-1_per_GPa": 0.8, "kinetic_energy_and_motion": "O 74%, Co 25%; bends CoO₄ groups"}, {"frequency_cm-1": 315, "symmetry": "B1u", "allowed_in": "infrared", "gruneisen_parameter": 0.28, "slope_cm-1_per_GPa": 1.4, "kinetic_energy_and_motion": "O 81%, Co 19%; bends CoO₄ groups"}, {"frequency_cm-1": 318, "symmetry": "B2g", "allowed_in": "Raman", "gruneisen_parameter": 0.36, "slope_cm-1_per_GPa": 1.8, "kinetic_energy_and_motion": "O 85%; bends CoO₄ groups"}, {"frequency_cm-1": 333, "symmetry": "B3u", "allowed_in": "infrared", "gruneisen_parameter": 0.23, "slope_cm-1_per_GPa": 1.2, "kinetic_energy_and_motion": "O 79%, Co 20%; bends CoO₄ groups"}, {"frequency_cm-1": 340, "symmetry": "B1u", "allowed_in": "infrared", "gruneisen_parameter": 0.67, "slope_cm-1_per_GPa": 3.5, "kinetic_energy_and_motion": "O 89%; bends CoO₄ groups"}, {"frequency_cm-1": 357, "symmetry": "Ag", "allowed_in": "Raman", "gruneisen_parameter": 0.36, "slope_cm-1_per_GPa": 2.0, "kinetic_energy_and_motion": "O 82%, Co 16%; bends CoO₄ groups"}, {"frequency_cm-1": 365, "symmetry": "B2g", "allowed_in": "Raman", "gruneisen_parameter": 0.34, "slope_cm-1_per_GPa": 1.9, "kinetic_energy_and_motion": "O 86%; bends CoO₄ groups"}, {"frequency_cm-1": 605, "symmetry": "Ag", "allowed_in": "Raman", "gruneisen_parameter": 0.96, "slope_cm-1_per_GPa": 8.9, "kinetic_energy_and_motion": "O 78%, Co 22%; stretches Co–O antisymmetrically"}, {"frequency_cm-1": 619, "symmetry": "B2g", "allowed_in": "Raman", "gruneisen_parameter": 0.96, "slope_cm-1_per_GPa": 9.2, "kinetic_energy_and_motion": "O 78%, Co 21%; stretches Co–O antisymmetrically"}, {"frequency_cm-1": 623, "symmetry": "B1u", "allowed_in": "infrared", "gruneisen_parameter": 0.95, "slope_cm-1_per_GPa": 9.1, "kinetic_energy_and_motion": "O 80%, Co 20%; stretches Co–O antisymmetrically"}, {"frequency_cm-1": 647, "symmetry": "B1g", "allowed_in": "Raman", "gruneisen_parameter": 0.85, "slope_cm-1_per_GPa": 8.4, "kinetic_energy_and_motion": "O 75%, Co 25%; stretches Co–O antisymmetrically"}, {"frequency_cm-1": 649, "symmetry": "B2u", "allowed_in": "infrared", "gruneisen_parameter": 0.84, "slope_cm-1_per_GPa": 8.4, "kinetic_energy_and_motion": "O 76%, Co 24%; stretches Co–O antisymmetrically"}, {"frequency_cm-1": 650, "symmetry": "B3g", "allowed_in": "Raman", "gruneisen_parameter": 0.85, "slope_cm-1_per_GPa": 8.5, "kinetic_energy_and_motion": "O 76%, Co 24%; stretches Co–O antisymmetrically"}, {"frequency_cm-1": 652, "symmetry": "Au", "allowed_in": "neither Raman nor infrared", "gruneisen_parameter": 0.85, "slope_cm-1_per_GPa": 8.5, "kinetic_energy_and_motion": "O 76%, Co 24%; stretches Co–O antisymmetrically"}, {"frequency_cm-1": 660, "symmetry": "B3u", "allowed_in": "infrared", "gruneisen_parameter": 0.78, "slope_cm-1_per_GPa": 7.9, "kinetic_energy_and_motion": "O 78%, Co 22%; stretches Co–O antisymmetrically"}, {"frequency_cm-1": 671, "symmetry": "Ag", "allowed_in": "Raman", "gruneisen_parameter": 0.37, "slope_cm-1_per_GPa": 3.9, "kinetic_energy_and_motion": "O 76%, Co 24%; stretches Co–O antisymmetrically"}, {"frequency_cm-1": 678, "symmetry": "B3u", "allowed_in": "infrared", "gruneisen_parameter": 0.45, "slope_cm-1_per_GPa": 4.7, "kinetic_energy_and_motion": "O 82%, Co 18%; stretches Co–O antisymmetrically"}, {"frequency_cm-1": 681, "symmetry": "B2g", "allowed_in": "Raman", "gruneisen_parameter": 0.33, "slope_cm-1_per_GPa": 3.5, "kinetic_energy_and_motion": "O 78%, Co 21%; stretches Co–O antisymmetrically"}, {"frequency_cm-1": 682, "symmetry": "B1u", "allowed_in": "infrared", "gruneisen_parameter": 0.47, "slope_cm-1_per_GPa": 4.9, "kinetic_energy_and_motion": "O 76%, Co 23%; stretches Co–O antisymmetrically"}, {"frequency_cm-1": 717, "symmetry": "B1u", "allowed_in": "infrared", "gruneisen_parameter": 0.56, "slope_cm-1_per_GPa": 6.2, "kinetic_energy_and_motion": "O 99%; stretches Co–O symmetrically"}, {"frequency_cm-1": 718, "symmetry": "Ag", "allowed_in": "Raman", "gruneisen_parameter": 0.66, "slope_cm-1_per_GPa": 7.2, "kinetic_energy_and_motion": "O 98%; stretches Co–O symmetrically"}, {"frequency_cm-1": 719, "symmetry": "B3u", "allowed_in": "infrared", "gruneisen_parameter": 0.62, "slope_cm-1_per_GPa": 6.9, "kinetic_energy_and_motion": "O 97%; stretches Co–O"}, {"frequency_cm-1": 723, "symmetry": "B2g", "allowed_in": "Raman", "gruneisen_parameter": 0.69, "slope_cm-1_per_GPa": 7.7, "kinetic_energy_and_motion": "O 96%; stretches Co–O"}], "bulk_modulus_GPa": 65, "percent_change_of_axes_for_1_percent_of_volume": {"a": 0.15, "b": 0.38, "c": 0.46}}, "ground_state": {"method": "r²SCAN+U", "program": "dft", "energy_above_hull_meV_per_atom": 0, "magnetic_order": "antiferromagnetic"}, "notes_on_the_results": {"notes": ["Its harmonic spectrum, by frozen waves, leaves it unsettled whether any mode is imaginary. The lowest came out at 10i cm⁻¹ at q = (0, 0, 1/4)."]}, "run_times": {"this_property": ["r²SCAN+U relaxation in a fixed cell, 7 runs (56 atoms, 54 k-points, spin-polarised): from 82 s (2 steps) to 2.5 min (5 steps) on 16 vCPUs (AMD EPYC), summing to 14 min.", "r²SCAN+U finite-difference Γ-point phonons with their ground state, 3 runs (56 atoms, 24 k-points, spin-polarised): 22 to 26 min each on 16 vCPUs (AMD EPYC), summing to 71 min.", "Together these used 23 vCPU-hours."]}}